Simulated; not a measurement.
{"formula": "Cs2I4O11", "space_group": "P2_1/c", "property": "refractive index and optical absorption", "method": {"name": "r²SCAN by independent particles, moved to HSE06's gap, without excitons, local fields, phonons or spin–orbit coupling", "program": "dft", "known_error": "In our tests on 54 crystals with direct gaps over 1.2 eV, it missed the refractive index measured below the gap by 3% on average, while Abbe numbers were about a quarter too high, and absorption near the edge was often only half the measured."}, "notes": ["If p, d or f levels of I form a band edge, spin–orbit coupling mixes them, which can brighten a weak or forbidden transition, though not one that parity forbids.", "Coordinates of k are in the reciprocal axes of the conventional cell.", "The remaining notes are on the crystal's structure and ground state.", "The gap in r²SCAN is typically 20 to 30% too narrow, by our tests."], "caution": "Some of these results are doubtful; see the notes after them.", "structure": {"cell": {"a": 12.818, "b": 7.474, "c": 16.241, "beta": 121.85}, "sites": [["Cs", "4e", 0.1247, 0.2459, 0.0606], ["Cs", "4e", 0.37, 0.2474, 0.4288], ["I", "4e", 0.009, 0.5166, 0.2343], ["I", "4e", 0.2324, 0.7207, 0.731], ["I", "4e", 0.27, 0.7232, 0.4953], ["I", "4e", 0.4929, 0.037, 0.738], ["O", "4e", 0.0613, 0.7455, 0.7202], ["O", "4e", 0.0776, 0.5317, 0.8936], ["O", "4e", 0.1074, 0.1147, 0.2501], ["O", "4e", 0.1583, 0.6781, 0.6033], ["O", "4e", 0.1635, 0.548, 0.4208], ["O", "4e", 0.2371, 0.5387, 0.2347], ["O", "4e", 0.3286, 0.7066, 0.9201], ["O", "4e", 0.3867, 0.1142, 0.2433], ["O", "4e", 0.3975, 0.0349, 0.6078], ["O", "4e", 0.3979, 0.5791, 0.5774], ["O", "4e", 0.4109, 0.7452, 0.7521]], "relaxed_in": "r²SCAN", "starting_structure": "a measured one from the Crystallography Open Database"}, "values": {"refractive_index_at_long_wavelengths": 1.92, "electronic_permittivity": 3.67, "refractive_index_at_589_nm": 1.97, "refractive_index_at_589_nm_by_polarisation": {"along b": 1.95, "at 22° from c": 1.96, "at 54° from a": 2.0}, "birefringence_at_long_wavelengths": 0.043, "birefringence_at_589_nm": 0.049, "abbe_number": 24, "onset_of_direct_absorption_at_1_per_μm_eV": 4.42, "onset_above_band_gap_eV": 0.09, "onset_of_direct_absorption_at_10_per_μm_eV": 4.63, "direct_absorption_at_589_nm_per_μm": 0, "efficiency_of_an_ideal_solar_cell_0.5_μm_thick_by_direct_absorption_percent": 0.0}, "ground_state": {"method": "r²SCAN", "program": "dft", "energy_above_hull_meV_per_atom": 0, "magnetic_order": "none"}, "notes_on_the_results": {"notes": ["Every transition is moved up by 0.83 eV, which makes the least direct gap 4.42 eV, as in HSE06. The band gap in HSE06 is 4.33 eV, and without phonons nothing is absorbed between the two.", "The transition across r²SCAN's least direct gap, at a point near k = (0.3, 0.26, −0.12), is weak: its Kane energy 2|p|²/m is 0.35 eV, as a mean over polarisations. The first transition at that point whose mean Kane energy is 1 eV or more lies 0.89 eV higher.", "The polarisations' onsets lie close together: their spread, from where one reaches 1 per μm to where all do, is 0.07 eV.", "Up to 11 eV, the mean ε₂, smoothed by 0.1 eV, has peaks of 1.8 at 4.8 eV, 4.4 at 5.9 eV and 4.4 at 7.1 eV.", "Spin–orbit coupling, which is left out, narrows the least direct gap by 0.07 eV, and may move the onsets by as much.", "The onsets share the error of HSE06's gap. In our tests on crystals other than halides to which it gave 4 to 6 eV, HSE06 missed 14 measured band gaps by 0.4 eV on average, nearly always too narrow, and 28 edges of absorption by as much, either way."]}, "run_times": {"this_property": ["HSE06 single point with band energies (68 atoms, 4 k-points, bands at 8 k-points): 2.1 min on 32 vCPUs (Intel Xeon).", "r²SCAN single point with independent-particle optics (68 atoms, 18 k-points, 558 bands, k·p interpolation between the k-points): 2.8 min on 16 vCPUs (Intel Xeon).", "r²SCAN single point with independent-particle optics (68 atoms, 18 k-points, 1 k-point for the optics, 134 empty bands): 2.1 min on 16 vCPUs (Intel Xeon).", "Together these used 2.4 vCPU-hours."]}}